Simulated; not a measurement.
{"series": "H at the O vacancy of amorphous SiO₂ in a stack of amorphous SiO₂ on amorphous InGaZnO₄ (model 2), by its depth at interface 1, amorphous InGaZnO₄ under amorphous SiO₂", "what_changes": "its depth, and with it the local bonds and strain, which differ from site to site", "about": "These values are gathered from the members' own records, and the series may have further members that aren't given here. A pair of members is compared in the methods that have both. The methods disagree on it if two put it in opposite orders, each by more than any stated margin, and it's otherwise too close to tell if one is within that margin. Signs are counted likewise. A percentage is null where the mean size is within the margin. Agreement between methods doesn't show that they're right.", "quantities": [{"quantity": "the binding energy against the free atoms or radicals, in eV, with the Fermi level at mid-gap in amorphous InGaZnO₄", "methods_and_checks": ["Plane-wave PAW DFT, with waves that fade out about a cutoff of 510 eV and end at 561, the one k-point (¼, ¼, ¼) and 0.01 eV of Gaussian smearing. The meta-GGA r²SCAN and the screened hybrid HSE06 each relaxed all the atoms, at a fixed lattice. The learned potential PET-MAD proposed the forms. Each defect is in its lowest held charge, and a group such as OH is whole unless a note says otherwise. A layer's band edges are calculated apart, in the same functional on a k-mesh, and lined up by the potential at its inner atoms. They are the bulk material's, and lack a thin layer's confinement, though a monolayer's are those of the lone sheet. A crystal's have r²SCAN's shift from spin–orbit coupling, which nothing else has, and a glass's lie in the tails of its bands. Against 10 measured activation energies of H₂'s reaction with dangling bonds and of the H's loss, with zero-point terms, HSE06 was 0.35 eV off on average (16% of their size). That missed our marks, but beat predicting no change between like cases. The others' mean misses were: HISS 0.36 eV (17%), r²SCAN 0.39 eV (18%). At the Si and Ge of a channel, its barriers counted from H₂ in the gas were on average 0.33 eV too low (21%), and its energies to free an H atom 0.48 eV too high (18%). Some of the measured barriers count from H₂ dissolved in the oxide, which could move that first error by 0.1 eV (6%) either way. Those are all in Si, SiGe, SiC or SiO₂, and no other material's, passivant's or step's energy was checked. r²SCAN's anharmonic X–H stretches were on average 2.6% from 12 measured ones, some of them on free surfaces. That failed our check, as it did no better between like cases than predicting no change. Against 10 measured levels of dangling bonds at Si and SiC under SiO₂, HSE06 was 0.58 eV off on average (28% of the gap). That failed our check, as it did no better between like cases than predicting no change. On Si its +1/0 levels were on average 0.31 eV too low (28%), and its 0/−1 levels 0.13 eV too high (12%). On SiC those of a C adatom over a second-layer C, which may not be the measured centre, were 2.01 eV too high (62%). Against 46 measured levels of main-group defects in bulk crystals, placed in the middle of such stacks' channels, HSE06 gave a value for 43, and was 0.13 eV off on average (7% of the gap). That missed our marks, but beat predicting no change between like cases. Against 24 measured levels of transition metals placed likewise, HSE06 was 0.18 eV off on average (13% of the gap). That passed our check. Against 9 measured levels in insulators, which are less surely assigned, HSE06 gave a value for 7, and was 0.54 eV off on average (8% of the insulator's calculated gap), mostly too low. That missed our marks, but beat predicting no change between like cases. Against 36 measured valence offsets at insulators, HSE06 was 0.73 eV off on average (36% of their size), mostly too low. That missed our marks, but beat predicting no change between like cases. HSE06's isotropic hyperfine couplings were a median of 22% from 9 measured ones. That missed our marks, but beat predicting no change between like cases. For amorphous SiO₂ on amorphous InGaZnO₄ (model 2), the HSE06 barrier for holes from amorphous InGaZnO₄ into amorphous SiO₂, as a mean over its interfaces, is 0.48 eV (30%) under one laboratory's measurement."], "members": [{"member": "at a depth of -0.5 Å (O186, which was bonded to one In, one Si and one Zn)", "note": "At mid-gap HSE06 has the charge +2 when bare, and +3 with the passivant. Bare: In HSE06's charge +2, +1 and 0 the atoms that have moved or rebonded reach nearly or right across the cell, so that form may need its own periodic images. In HSE06's charge +3 the passivant has left the vacancy's neighbours, and bonds only to O76. That charge's energies and levels are those of the open vacancy with the passivant beside it. Bare: In HSE06 these atoms have left their sites in the clean stack, by up to 2.2 Å: in charge +2, Si157; in charge +1 and 0, Zn44 and Si157. The energies and levels of such a charge include that rearrangement. Bare: In HSE06's charge +2, +1 and 0 the stack has rebonded well beyond the defect, and an atom over 5 Å away has moved by over 1 Å. Its energy and levels include that rearrangement. With the passivant: In HSE06's charge +3 the stack has rebonded well beyond the defect, and an atom over 5 Å away has moved by over 1 Å. Its energy and levels include that rearrangement.", "HSE06": 3.86, "HISS": 3.95, "r²SCAN": 3.59}, {"member": "at a depth of 0.4 Å (O241, which was bonded to two In and one Si)", "note": "At mid-gap HSE06 has the charge +2 when bare, and +3 with the passivant. In HSE06's charge +3 the passivant has left the vacancy's neighbours, and bonds only to O215. That charge's energies and levels are those of the open vacancy with the passivant beside it. Bare: In HSE06 these atoms have left their sites in the clean stack, by up to 2.8 Å: in charge +2, +1 and 0, In28. The energies and levels of such a charge include that rearrangement. Bare: In HSE06's charge +2 the stack has rebonded well beyond the defect, and an atom over 5 Å away has moved by over 1 Å. Its energy and levels include that rearrangement. With the passivant: In HSE06 these atoms have left their sites in the clean stack, by up to 2.8 Å: in charge +3 and +1, In28. The energies and levels of such a charge include that rearrangement. With the passivant: In HSE06's charge +3 and +1 the stack has rebonded well beyond the defect, and an atom over 5 Å away has moved by over 1 Å. Its energy and levels include that rearrangement. ", "HISS": 3.72, "r²SCAN": 3.75}, {"member": "at a depth of 1.7 Å (O204, which was bonded to two Si)", "note": "At mid-gap HSE06 has the charge +2 when bare, and +3 with the passivant. In HSE06's charge +3 the passivant has left the vacancy's neighbours, and bonds only to O76. That charge's energies and levels are those of the open vacancy with the passivant beside it. In HSE06's charge +2 the passivant has left the vacancy's neighbours, and bonds only to O76. That charge's energies and levels are those of the open vacancy with the passivant beside it. In HSE06's charge +1 the passivant has left the vacancy's neighbours, and bonds only to O76. That charge's energies and levels are those of the open vacancy with the passivant beside it. Bare: In r²SCAN charge +1 lies 0.48 eV lower, by its relaxation alone, once the defect has moved to a site nearby, which isn't counted here. Bare: In HSE06 charge +2 lies 0.30 eV lower, by its relaxation alone, once the defect has moved to a site nearby, which isn't counted here. Bare: In HSE06 these atoms have left their sites in the clean stack, by up to 2.2 Å: in charge +2, In36, O120 and O234; in charge +1, O234; in charge −1, O90 and Si157. The energies and levels of such a charge include that rearrangement. Bare: In charge +2 the atoms ended in different forms in HSE06 and r²SCAN, so part of their difference is one of structure. Bare: In HSE06's charge +2, +1 and −1 the stack has rebonded well beyond the defect, and an atom over 5 Å away has moved by over 1 Å. Its energy and levels include that rearrangement. With the passivant: In r²SCAN charge +1 lies 1.25 eV lower, by its relaxation alone, once the defect has moved to a site nearby, which isn't counted here. With the passivant: In HSE06 these atoms have left their sites in the clean stack, by up to 2.3 Å: in charge +3, In36, O90, O120 and O234; in charge +2, Si157; in charge −1, O90 and Si157. The energies and levels of such a charge include that rearrangement. With the passivant: In HSE06's charge +3 and −1 the stack has rebonded well beyond the defect, and an atom over 5 Å away has moved by over 1 Å. Its energy and levels include that rearrangement. With the passivant: In HSE06 the far atoms' potential fits the model of charge +3 poorly, so its correction is less sure.", "HSE06": 4.25, "HISS": 4.29, "r²SCAN": 3.84}, {"member": "at a depth of 5.7 Å (O130, which was bonded to two Si)", "note": "At mid-gap HSE06 has the charge +2 when bare, and +3 with the passivant. In HSE06's charge +3 the passivant has left the vacancy's neighbours, and bonds only to O203. That charge's energies and levels are those of the open vacancy with the passivant beside it. Bare: In r²SCAN charge 0 lies 0.24 eV lower, by its relaxation alone, once the defect has moved to a site nearby, which isn't counted here.", "HSE06": 3.34, "HISS": 3.43, "r²SCAN": 3.13}]}, {"quantity": "the energy that passivation takes up, in eV, with atoms exchanged with their elements and the Fermi level at mid-gap in amorphous InGaZnO₄", "methods_and_checks": ["Plane-wave PAW DFT, with waves that fade out about a cutoff of 510 eV and end at 561, the one k-point (¼, ¼, ¼) and 0.01 eV of Gaussian smearing. The meta-GGA r²SCAN and the screened hybrid HSE06 each relaxed all the atoms, at a fixed lattice. The learned potential PET-MAD proposed the forms. Each defect is in its lowest held charge, and a group such as OH is whole unless a note says otherwise. A layer's band edges are calculated apart, in the same functional on a k-mesh, and lined up by the potential at its inner atoms. They are the bulk material's, and lack a thin layer's confinement, though a monolayer's are those of the lone sheet. A crystal's have r²SCAN's shift from spin–orbit coupling, which nothing else has, and a glass's lie in the tails of its bands. Against 10 measured activation energies of H₂'s reaction with dangling bonds and of the H's loss, with zero-point terms, HSE06 was 0.35 eV off on average (16% of their size). That missed our marks, but beat predicting no change between like cases. The others' mean misses were: HISS 0.36 eV (17%), r²SCAN 0.39 eV (18%). At the Si and Ge of a channel, its barriers counted from H₂ in the gas were on average 0.33 eV too low (21%), and its energies to free an H atom 0.48 eV too high (18%). Some of the measured barriers count from H₂ dissolved in the oxide, which could move that first error by 0.1 eV (6%) either way. Those are all in Si, SiGe, SiC or SiO₂, and no other material's, passivant's or step's energy was checked. r²SCAN's anharmonic X–H stretches were on average 2.6% from 12 measured ones, some of them on free surfaces. That failed our check, as it did no better between like cases than predicting no change. Against 10 measured levels of dangling bonds at Si and SiC under SiO₂, HSE06 was 0.58 eV off on average (28% of the gap). That failed our check, as it did no better between like cases than predicting no change. On Si its +1/0 levels were on average 0.31 eV too low (28%), and its 0/−1 levels 0.13 eV too high (12%). On SiC those of a C adatom over a second-layer C, which may not be the measured centre, were 2.01 eV too high (62%). Against 46 measured levels of main-group defects in bulk crystals, placed in the middle of such stacks' channels, HSE06 gave a value for 43, and was 0.13 eV off on average (7% of the gap). That missed our marks, but beat predicting no change between like cases. Against 24 measured levels of transition metals placed likewise, HSE06 was 0.18 eV off on average (13% of the gap). That passed our check. Against 9 measured levels in insulators, which are less surely assigned, HSE06 gave a value for 7, and was 0.54 eV off on average (8% of the insulator's calculated gap), mostly too low. That missed our marks, but beat predicting no change between like cases. Against 36 measured valence offsets at insulators, HSE06 was 0.73 eV off on average (36% of their size), mostly too low. That missed our marks, but beat predicting no change between like cases. HSE06's isotropic hyperfine couplings were a median of 22% from 9 measured ones. That missed our marks, but beat predicting no change between like cases. For amorphous SiO₂ on amorphous InGaZnO₄ (model 2), the HSE06 barrier for holes from amorphous InGaZnO₄ into amorphous SiO₂, as a mean over its interfaces, is 0.48 eV (30%) under one laboratory's measurement."], "members": [{"member": "at a depth of -0.5 Å (O186, which was bonded to one In, one Si and one Zn)", "note": "At mid-gap HSE06 has the charge +2 when bare, and +3 with the passivant. Bare: In HSE06's charge +2, +1 and 0 the atoms that have moved or rebonded reach nearly or right across the cell, so that form may need its own periodic images. In HSE06's charge +3 the passivant has left the vacancy's neighbours, and bonds only to O76. That charge's energies and levels are those of the open vacancy with the passivant beside it. Bare: In HSE06 these atoms have left their sites in the clean stack, by up to 2.2 Å: in charge +2, Si157; in charge +1 and 0, Zn44 and Si157. The energies and levels of such a charge include that rearrangement. Bare: In HSE06's charge +2, +1 and 0 the stack has rebonded well beyond the defect, and an atom over 5 Å away has moved by over 1 Å. Its energy and levels include that rearrangement. With the passivant: In HSE06's charge +3 the stack has rebonded well beyond the defect, and an atom over 5 Å away has moved by over 1 Å. Its energy and levels include that rearrangement.", "HSE06": -1.59, "HISS": -1.69}, {"member": "at a depth of 0.4 Å (O241, which was bonded to two In and one Si)", "note": "At mid-gap HSE06 has the charge +2 when bare, and +3 with the passivant. In HSE06's charge +3 the passivant has left the vacancy's neighbours, and bonds only to O215. That charge's energies and levels are those of the open vacancy with the passivant beside it. Bare: In HSE06 these atoms have left their sites in the clean stack, by up to 2.8 Å: in charge +2, +1 and 0, In28. The energies and levels of such a charge include that rearrangement. Bare: In HSE06's charge +2 the stack has rebonded well beyond the defect, and an atom over 5 Å away has moved by over 1 Å. Its energy and levels include that rearrangement. With the passivant: In HSE06 these atoms have left their sites in the clean stack, by up to 2.8 Å: in charge +3 and +1, In28. The energies and levels of such a charge include that rearrangement. With the passivant: In HSE06's charge +3 and +1 the stack has rebonded well beyond the defect, and an atom over 5 Å away has moved by over 1 Å. Its energy and levels include that rearrangement. ", "HSE06": -1.36, "HISS": -1.46, "r²SCAN": -1.42}, {"member": "at a depth of 1.7 Å (O204, which was bonded to two Si)", "note": "At mid-gap HSE06 has the charge +2 when bare, and +3 with the passivant. In HSE06's charge +3 the passivant has left the vacancy's neighbours, and bonds only to O76. That charge's energies and levels are those of the open vacancy with the passivant beside it. In HSE06's charge +2 the passivant has left the vacancy's neighbours, and bonds only to O76. That charge's energies and levels are those of the open vacancy with the passivant beside it. In HSE06's charge +1 the passivant has left the vacancy's neighbours, and bonds only to O76. That charge's energies and levels are those of the open vacancy with the passivant beside it. Bare: In r²SCAN charge +1 lies 0.48 eV lower, by its relaxation alone, once the defect has moved to a site nearby, which isn't counted here. Bare: In HSE06 charge +2 lies 0.30 eV lower, by its relaxation alone, once the defect has moved to a site nearby, which isn't counted here. Bare: In HSE06 these atoms have left their sites in the clean stack, by up to 2.2 Å: in charge +2, In36, O120 and O234; in charge +1, O234; in charge −1, O90 and Si157. The energies and levels of such a charge include that rearrangement. Bare: In charge +2 the atoms ended in different forms in HSE06 and r²SCAN, so part of their difference is one of structure. Bare: In HSE06's charge +2, +1 and −1 the stack has rebonded well beyond the defect, and an atom over 5 Å away has moved by over 1 Å. Its energy and levels include that rearrangement. With the passivant: In r²SCAN charge +1 lies 1.25 eV lower, by its relaxation alone, once the defect has moved to a site nearby, which isn't counted here. With the passivant: In HSE06 these atoms have left their sites in the clean stack, by up to 2.3 Å: in charge +3, In36, O90, O120 and O234; in charge +2, Si157; in charge −1, O90 and Si157. The energies and levels of such a charge include that rearrangement. With the passivant: In HSE06's charge +3 and −1 the stack has rebonded well beyond the defect, and an atom over 5 Å away has moved by over 1 Å. Its energy and levels include that rearrangement. With the passivant: In HSE06 the far atoms' potential fits the model of charge +3 poorly, so its correction is less sure.", "HSE06": -1.98, "HISS": -2.03, "r²SCAN": -1.51}, {"member": "at a depth of 5.7 Å (O130, which was bonded to two Si)", "note": "At mid-gap HSE06 has the charge +2 when bare, and +3 with the passivant. In HSE06's charge +3 the passivant has left the vacancy's neighbours, and bonds only to O203. That charge's energies and levels are those of the open vacancy with the passivant beside it. Bare: In r²SCAN charge 0 lies 0.24 eV lower, by its relaxation alone, once the defect has moved to a site nearby, which isn't counted here.", "HSE06": -1.08, "HISS": -1.17, "r²SCAN": -0.8}]}, {"quantity": "the level +3/+1 with the passivant, in eV over the valence edge of amorphous InGaZnO₄", "methods_and_checks": ["Plane-wave PAW DFT, with waves that fade out about a cutoff of 510 eV and end at 561, the one k-point (¼, ¼, ¼) and 0.01 eV of Gaussian smearing. The meta-GGA r²SCAN and the screened hybrid HSE06 each relaxed all the atoms, at a fixed lattice. The learned potential PET-MAD proposed the forms. Each defect is in its lowest held charge, and a group such as OH is whole unless a note says otherwise. A layer's band edges are calculated apart, in the same functional on a k-mesh, and lined up by the potential at its inner atoms. They are the bulk material's, and lack a thin layer's confinement, though a monolayer's are those of the lone sheet. A crystal's have r²SCAN's shift from spin–orbit coupling, which nothing else has, and a glass's lie in the tails of its bands. Against 10 measured activation energies of H₂'s reaction with dangling bonds and of the H's loss, with zero-point terms, HSE06 was 0.35 eV off on average (16% of their size). That missed our marks, but beat predicting no change between like cases. The others' mean misses were: HISS 0.36 eV (17%), r²SCAN 0.39 eV (18%). At the Si and Ge of a channel, its barriers counted from H₂ in the gas were on average 0.33 eV too low (21%), and its energies to free an H atom 0.48 eV too high (18%). Some of the measured barriers count from H₂ dissolved in the oxide, which could move that first error by 0.1 eV (6%) either way. Those are all in Si, SiGe, SiC or SiO₂, and no other material's, passivant's or step's energy was checked. r²SCAN's anharmonic X–H stretches were on average 2.6% from 12 measured ones, some of them on free surfaces. That failed our check, as it did no better between like cases than predicting no change. Against 10 measured levels of dangling bonds at Si and SiC under SiO₂, HSE06 was 0.58 eV off on average (28% of the gap). That failed our check, as it did no better between like cases than predicting no change. On Si its +1/0 levels were on average 0.31 eV too low (28%), and its 0/−1 levels 0.13 eV too high (12%). On SiC those of a C adatom over a second-layer C, which may not be the measured centre, were 2.01 eV too high (62%). Against 46 measured levels of main-group defects in bulk crystals, placed in the middle of such stacks' channels, HSE06 gave a value for 43, and was 0.13 eV off on average (7% of the gap). That missed our marks, but beat predicting no change between like cases. Against 24 measured levels of transition metals placed likewise, HSE06 was 0.18 eV off on average (13% of the gap). That passed our check. Against 9 measured levels in insulators, which are less surely assigned, HSE06 gave a value for 7, and was 0.54 eV off on average (8% of the insulator's calculated gap), mostly too low. That missed our marks, but beat predicting no change between like cases. Against 36 measured valence offsets at insulators, HSE06 was 0.73 eV off on average (36% of their size), mostly too low. That missed our marks, but beat predicting no change between like cases. HSE06's isotropic hyperfine couplings were a median of 22% from 9 measured ones. That missed our marks, but beat predicting no change between like cases. For amorphous SiO₂ on amorphous InGaZnO₄ (model 2), the HSE06 barrier for holes from amorphous InGaZnO₄ into amorphous SiO₂, as a mean over its interfaces, is 0.48 eV (30%) under one laboratory's measurement."], "members": [{"member": "at a depth of -0.5 Å (O186, which was bonded to one In, one Si and one Zn)", "note": "In HSE06's charge +3 the passivant has left the vacancy's neighbours, and bonds only to O76. That charge's energies and levels are those of the open vacancy with the passivant beside it. Bare: In HSE06 these atoms have left their sites in the clean stack, by up to 2.2 Å: in charge +2, Si157; in charge +1 and 0, Zn44 and Si157. The energies and levels of such a charge include that rearrangement. Bare: In HSE06's charge +2, +1 and 0 the stack has rebonded well beyond the defect, and an atom over 5 Å away has moved by over 1 Å. Its energy and levels include that rearrangement. With the passivant: In HSE06's charge +3 the stack has rebonded well beyond the defect, and an atom over 5 Å away has moved by over 1 Å. Its energy and levels include that rearrangement.", "HSE06": 2.45, "HISS": 3.03, "TASK": 1.34, "r²SCAN": 1.52}, {"member": "at a depth of 0.4 Å (O241, which was bonded to two In and one Si)", "note": "In HSE06's charge +3 the passivant has left the vacancy's neighbours, and bonds only to O215. That charge's energies and levels are those of the open vacancy with the passivant beside it. Bare: In HSE06 these atoms have left their sites in the clean stack, by up to 2.8 Å: in charge +2, +1 and 0, In28. The energies and levels of such a charge include that rearrangement. Bare: In HSE06's charge +2 the stack has rebonded well beyond the defect, and an atom over 5 Å away has moved by over 1 Å. Its energy and levels include that rearrangement. With the passivant: In HSE06 these atoms have left their sites in the clean stack, by up to 2.8 Å: in charge +3 and +1, In28. The energies and levels of such a charge include that rearrangement. With the passivant: In HSE06's charge +3 and +1 the stack has rebonded well beyond the defect, and an atom over 5 Å away has moved by over 1 Å. Its energy and levels include that rearrangement. ", "HSE06": 1.38, "HISS": 1.87, "TASK": 0.46, "r²SCAN": 0.49}, {"member": "at a depth of 5.7 Å (O130, which was bonded to two Si)", "note": "In HSE06's charge +3 the passivant has left the vacancy's neighbours, and bonds only to O203. That charge's energies and levels are those of the open vacancy with the passivant beside it. Bare: In r²SCAN charge 0 lies 0.24 eV lower, by its relaxation alone, once the defect has moved to a site nearby, which isn't counted here.", "HSE06": 1.79, "HISS": 2.25, "TASK": 1.07, "r²SCAN": 0.89}], "agreement": {"margin": 0.05, "HISS against HSE06": {"on_each_member's_sign": {"agree": 3, "disagree": 0}, "on_each_pair's_order": {"agree": 3, "disagree": 0}, "mean_difference": 0.51, "mean_absolute_difference_as_percent_of_the_mean_size": 27.2, "mean_absolute_difference_in_changes_between_members_as_percent_of_their_mean_size": 11.2}, "TASK against HSE06": {"on_each_member's_sign": {"agree": 3, "disagree": 0}, "on_each_pair's_order": {"agree": 3, "disagree": 0}, "mean_difference": -0.917, "mean_absolute_difference_as_percent_of_the_mean_size": 48.9, "mean_absolute_difference_in_changes_between_members_as_percent_of_their_mean_size": 36.4}, "r²SCAN against HSE06": {"on_each_member's_sign": {"agree": 3, "disagree": 0}, "on_each_pair's_order": {"agree": 3, "disagree": 0}, "mean_difference": -0.907, "mean_absolute_difference_as_percent_of_the_mean_size": 48.4, "mean_absolute_difference_in_changes_between_members_as_percent_of_their_mean_size": 3.7}}}, {"quantity": "the level +1/0 with the passivant, in eV over the valence edge of amorphous InGaZnO₄", "methods_and_checks": ["Plane-wave PAW DFT, with waves that fade out about a cutoff of 510 eV and end at 561, the one k-point (¼, ¼, ¼) and 0.01 eV of Gaussian smearing. The meta-GGA r²SCAN and the screened hybrid HSE06 each relaxed all the atoms, at a fixed lattice. The learned potential PET-MAD proposed the forms. Each defect is in its lowest held charge, and a group such as OH is whole unless a note says otherwise. A layer's band edges are calculated apart, in the same functional on a k-mesh, and lined up by the potential at its inner atoms. They are the bulk material's, and lack a thin layer's confinement, though a monolayer's are those of the lone sheet. A crystal's have r²SCAN's shift from spin–orbit coupling, which nothing else has, and a glass's lie in the tails of its bands. Against 10 measured activation energies of H₂'s reaction with dangling bonds and of the H's loss, with zero-point terms, HSE06 was 0.35 eV off on average (16% of their size). That missed our marks, but beat predicting no change between like cases. The others' mean misses were: HISS 0.36 eV (17%), r²SCAN 0.39 eV (18%). At the Si and Ge of a channel, its barriers counted from H₂ in the gas were on average 0.33 eV too low (21%), and its energies to free an H atom 0.48 eV too high (18%). Some of the measured barriers count from H₂ dissolved in the oxide, which could move that first error by 0.1 eV (6%) either way. Those are all in Si, SiGe, SiC or SiO₂, and no other material's, passivant's or step's energy was checked. r²SCAN's anharmonic X–H stretches were on average 2.6% from 12 measured ones, some of them on free surfaces. That failed our check, as it did no better between like cases than predicting no change. Against 10 measured levels of dangling bonds at Si and SiC under SiO₂, HSE06 was 0.58 eV off on average (28% of the gap). That failed our check, as it did no better between like cases than predicting no change. On Si its +1/0 levels were on average 0.31 eV too low (28%), and its 0/−1 levels 0.13 eV too high (12%). On SiC those of a C adatom over a second-layer C, which may not be the measured centre, were 2.01 eV too high (62%). Against 46 measured levels of main-group defects in bulk crystals, placed in the middle of such stacks' channels, HSE06 gave a value for 43, and was 0.13 eV off on average (7% of the gap). That missed our marks, but beat predicting no change between like cases. Against 24 measured levels of transition metals placed likewise, HSE06 was 0.18 eV off on average (13% of the gap). That passed our check. Against 9 measured levels in insulators, which are less surely assigned, HSE06 gave a value for 7, and was 0.54 eV off on average (8% of the insulator's calculated gap), mostly too low. That missed our marks, but beat predicting no change between like cases. Against 36 measured valence offsets at insulators, HSE06 was 0.73 eV off on average (36% of their size), mostly too low. That missed our marks, but beat predicting no change between like cases. HSE06's isotropic hyperfine couplings were a median of 22% from 9 measured ones. That missed our marks, but beat predicting no change between like cases. For amorphous SiO₂ on amorphous InGaZnO₄ (model 2), the HSE06 barrier for holes from amorphous InGaZnO₄ into amorphous SiO₂, as a mean over its interfaces, is 0.48 eV (30%) under one laboratory's measurement."], "members": [{"member": "at a depth of 0.4 Å (O241, which was bonded to two In and one Si)", "note": "In HSE06 these two charges are never the lowest together. In HSE06's charge +3 the passivant has left the vacancy's neighbours, and bonds only to O215. That charge's energies and levels are those of the open vacancy with the passivant beside it. Bare: In HSE06 these atoms have left their sites in the clean stack, by up to 2.8 Å: in charge +2, +1 and 0, In28. The energies and levels of such a charge include that rearrangement. Bare: In HSE06's charge +2 the stack has rebonded well beyond the defect, and an atom over 5 Å away has moved by over 1 Å. Its energy and levels include that rearrangement. With the passivant: In HSE06 these atoms have left their sites in the clean stack, by up to 2.8 Å: in charge +3 and +1, In28. The energies and levels of such a charge include that rearrangement. With the passivant: In HSE06's charge +3 and +1 the stack has rebonded well beyond the defect, and an atom over 5 Å away has moved by over 1 Å. Its energy and levels include that rearrangement. "}, {"member": "at a depth of 5.7 Å (O130, which was bonded to two Si)", "note": "In HSE06's charge +3 the passivant has left the vacancy's neighbours, and bonds only to O203. That charge's energies and levels are those of the open vacancy with the passivant beside it. Bare: In r²SCAN charge 0 lies 0.24 eV lower, by its relaxation alone, once the defect has moved to a site nearby, which isn't counted here.", "HSE06": 3.19, "HISS": 3.74, "TASK": 2.38, "r²SCAN": 2.33}]}, {"quantity": "the level +1/−1 with the passivant, in eV over the valence edge of amorphous InGaZnO₄", "methods_and_checks": ["Plane-wave PAW DFT, with waves that fade out about a cutoff of 510 eV and end at 561, the one k-point (¼, ¼, ¼) and 0.01 eV of Gaussian smearing. The meta-GGA r²SCAN and the screened hybrid HSE06 each relaxed all the atoms, at a fixed lattice. The learned potential PET-MAD proposed the forms. Each defect is in its lowest held charge, and a group such as OH is whole unless a note says otherwise. A layer's band edges are calculated apart, in the same functional on a k-mesh, and lined up by the potential at its inner atoms. They are the bulk material's, and lack a thin layer's confinement, though a monolayer's are those of the lone sheet. A crystal's have r²SCAN's shift from spin–orbit coupling, which nothing else has, and a glass's lie in the tails of its bands. Against 10 measured activation energies of H₂'s reaction with dangling bonds and of the H's loss, with zero-point terms, HSE06 was 0.35 eV off on average (16% of their size). That missed our marks, but beat predicting no change between like cases. The others' mean misses were: HISS 0.36 eV (17%), r²SCAN 0.39 eV (18%). At the Si and Ge of a channel, its barriers counted from H₂ in the gas were on average 0.33 eV too low (21%), and its energies to free an H atom 0.48 eV too high (18%). Some of the measured barriers count from H₂ dissolved in the oxide, which could move that first error by 0.1 eV (6%) either way. Those are all in Si, SiGe, SiC or SiO₂, and no other material's, passivant's or step's energy was checked. r²SCAN's anharmonic X–H stretches were on average 2.6% from 12 measured ones, some of them on free surfaces. That failed our check, as it did no better between like cases than predicting no change. Against 10 measured levels of dangling bonds at Si and SiC under SiO₂, HSE06 was 0.58 eV off on average (28% of the gap). That failed our check, as it did no better between like cases than predicting no change. On Si its +1/0 levels were on average 0.31 eV too low (28%), and its 0/−1 levels 0.13 eV too high (12%). On SiC those of a C adatom over a second-layer C, which may not be the measured centre, were 2.01 eV too high (62%). Against 46 measured levels of main-group defects in bulk crystals, placed in the middle of such stacks' channels, HSE06 gave a value for 43, and was 0.13 eV off on average (7% of the gap). That missed our marks, but beat predicting no change between like cases. Against 24 measured levels of transition metals placed likewise, HSE06 was 0.18 eV off on average (13% of the gap). That passed our check. Against 9 measured levels in insulators, which are less surely assigned, HSE06 gave a value for 7, and was 0.54 eV off on average (8% of the insulator's calculated gap), mostly too low. That missed our marks, but beat predicting no change between like cases. Against 36 measured valence offsets at insulators, HSE06 was 0.73 eV off on average (36% of their size), mostly too low. That missed our marks, but beat predicting no change between like cases. HSE06's isotropic hyperfine couplings were a median of 22% from 9 measured ones. That missed our marks, but beat predicting no change between like cases. For amorphous SiO₂ on amorphous InGaZnO₄ (model 2), the HSE06 barrier for holes from amorphous InGaZnO₄ into amorphous SiO₂, as a mean over its interfaces, is 0.48 eV (30%) under one laboratory's measurement."], "members": [{"member": "at a depth of 0.4 Å (O241, which was bonded to two In and one Si)", "note": "In HSE06's charge +3 the passivant has left the vacancy's neighbours, and bonds only to O215. That charge's energies and levels are those of the open vacancy with the passivant beside it. Bare: In HSE06 these atoms have left their sites in the clean stack, by up to 2.8 Å: in charge +2, +1 and 0, In28. The energies and levels of such a charge include that rearrangement. Bare: In HSE06's charge +2 the stack has rebonded well beyond the defect, and an atom over 5 Å away has moved by over 1 Å. Its energy and levels include that rearrangement. With the passivant: In HSE06 these atoms have left their sites in the clean stack, by up to 2.8 Å: in charge +3 and +1, In28. The energies and levels of such a charge include that rearrangement. With the passivant: In HSE06's charge +3 and +1 the stack has rebonded well beyond the defect, and an atom over 5 Å away has moved by over 1 Å. Its energy and levels include that rearrangement. ", "HSE06": 3.46, "HISS": 4.18, "TASK": 2.61, "r²SCAN": 2.59}, {"member": "at a depth of 1.7 Å (O204, which was bonded to two Si)", "note": "In HSE06's charge +3 the passivant has left the vacancy's neighbours, and bonds only to O76. That charge's energies and levels are those of the open vacancy with the passivant beside it. In HSE06's charge +2 the passivant has left the vacancy's neighbours, and bonds only to O76. That charge's energies and levels are those of the open vacancy with the passivant beside it. In HSE06's charge +1 the passivant has left the vacancy's neighbours, and bonds only to O76. That charge's energies and levels are those of the open vacancy with the passivant beside it. Bare: In r²SCAN charge +1 lies 0.48 eV lower, by its relaxation alone, once the defect has moved to a site nearby, which isn't counted here. Bare: In HSE06 charge +2 lies 0.30 eV lower, by its relaxation alone, once the defect has moved to a site nearby, which isn't counted here. Bare: In HSE06 these atoms have left their sites in the clean stack, by up to 2.2 Å: in charge +2, In36, O120 and O234; in charge +1, O234; in charge −1, O90 and Si157. The energies and levels of such a charge include that rearrangement. Bare: In charge +2 the atoms ended in different forms in HSE06 and r²SCAN, so part of their difference is one of structure. Bare: In HSE06's charge +2, +1 and −1 the stack has rebonded well beyond the defect, and an atom over 5 Å away has moved by over 1 Å. Its energy and levels include that rearrangement. With the passivant: In r²SCAN charge +1 lies 1.25 eV lower, by its relaxation alone, once the defect has moved to a site nearby, which isn't counted here. With the passivant: In HSE06 these atoms have left their sites in the clean stack, by up to 2.3 Å: in charge +3, In36, O90, O120 and O234; in charge +2, Si157; in charge −1, O90 and Si157. The energies and levels of such a charge include that rearrangement. With the passivant: In HSE06's charge +3 and −1 the stack has rebonded well beyond the defect, and an atom over 5 Å away has moved by over 1 Å. Its energy and levels include that rearrangement. With the passivant: In HSE06 the far atoms' potential fits the model of charge +3 poorly, so its correction is less sure.", "HSE06": 2.53, "HISS": 3.03, "TASK": 1.72, "r²SCAN": 1.61}], "agreement": {"margin": 0.05, "HISS against HSE06": {"on_each_member's_sign": {"agree": 2, "disagree": 0}, "on_each_pair's_order": {"agree": 1, "disagree": 0}, "mean_difference": 0.61, "mean_absolute_difference_as_percent_of_the_mean_size": 20.4, "mean_absolute_difference_in_changes_between_members_as_percent_of_their_mean_size": 23.7}, "TASK against HSE06": {"on_each_member's_sign": {"agree": 2, "disagree": 0}, "on_each_pair's_order": {"agree": 1, "disagree": 0}, "mean_difference": -0.83, "mean_absolute_difference_as_percent_of_the_mean_size": 27.7, "mean_absolute_difference_in_changes_between_members_as_percent_of_their_mean_size": 4.3}, "r²SCAN against HSE06": {"on_each_member's_sign": {"agree": 2, "disagree": 0}, "on_each_pair's_order": {"agree": 1, "disagree": 0}, "mean_difference": -0.895, "mean_absolute_difference_as_percent_of_the_mean_size": 29.9}}}]}